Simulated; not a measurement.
{"formula": "PdZn3", "space_group": "I4/mmm", "property": "orbital make-up of the electronic states", "method": {"name": "r²SCAN, with Löwdin's projections of the states", "program": "our DFT code", "known_error": "In our tests on 61 crystals, our DFT code and VASP agreed within 0.05 eV on a centre and 1 point on a share nine times in ten, but another choice of orbitals often changes a share by 10 to 60% of itself, and typically moves a centre by 0.1 eV, or by 0.3 for an early metal's d and 0.7 for a metal's p."}, "notes": ["Our DFT code projects the states on free atoms' orbitals, made orthogonal by Löwdin's method, and our own script averages over energy, so counts and shares are approximate.", "A shell's centre is the mean energy of the middle 80% of its filled states, over all its element's atoms, and its marks are the means around their 10% and 90% points. Its count includes its share of the bonds, so a formally empty shell has one too.", "In our tests against measurement (in arXiv:1505.05245 and arXiv:2007.11150), r²SCAN put the d states of Zn and Cd 1.6 to 3.2 eV too high.", "Energies are from the Fermi level, and states are counted down to −12 eV, or −17 for Zn 3d. A shell may have gaps between its marks, so its centre is a mean and needn't be a level. Weight in a distant band can pull a mark far out, and the centre too.", "Densities of states are of both spins, and are converged to about 5%, except beside narrow peaks and in dips. Those at the Fermi level are averaged over about 0.1 eV, so beside a steep edge they take in its tail."], "caution": "Some of these results are doubtful; see the notes after them.", "structure": {"cell": {"a": 3.8, "c": 15.356}, "sites": [["Pd", "4e", 0, 0, 0.1235], ["Zn", "4c", 0, 0.5, 0], ["Zn", "4d", 0, 0.5, 0.25], ["Zn", "4e", 0, 0, 0.3746]], "relaxed_in": "r²SCAN", "starting_structure": "a calculated one from the Alexandria database"}, "values": {"filled_shells": {"Pd 4d": {"electrons_per_atom": 9.6, "centre_eV": -3.64, "lower_mark_eV": -5.7, "upper_mark_eV": -2.3}, "Zn 3d": {"electrons_per_atom": 10.0, "centre_eV": -7.86, "lower_mark_eV": -8.5, "upper_mark_eV": -7.2}}, "states_at_the_fermi_level_per_eV_per_atom": 0.27, "mean_states_per_eV_per_atom_in_ranges_from_the_fermi_level": {"−1.5 to 0 eV": 0.27, "−0.3 to 0 eV": 0.3, "0 to 0.3 eV": 0.27, "0 to 1.5 eV": 0.23}, "shares_at_the_fermi_level_percent": {"Pd 4d": 15, "Zn 3d": 2, "the rest": 83}, "states_at_the_fermi_level_per_eV_per_atom_of_its_element": {"Pd 4d": 0.16, "Zn 3d": 0.006}}, "ground_state": {"method": "r²SCAN", "program": "our DFT code", "energy_above_hull_meV_per_atom": 19, "magnetic_order": "none"}, "notes_on_the_results": {"notes": ["Within 1.5 eV of the Fermi level the density of states, per eV and atom and averaged over about 0.1 eV, is highest (0.32) at −0.30 eV. Within 1.5 eV of the Fermi level it is lowest (0.19) at +1.35 eV.", "The rest of the states lies in shells that aren't named, such as most elements' outer s, or in no orbital, as between the atoms. At the Fermi level it is so large that the named shells are a poor description. Most metals' empty p shells aren't projected on, so their neighbours' counts and shares take in part of that weight.", "The remaining notes are on the crystal's structure and ground state.", "The crystal lies 19 meV per atom above another structure of this formula, one from the Materials Project in space group I4/mmm too but with its atoms arranged differently."]}, "run_times": {"this_property": ["Our DFT code, r²SCAN single point with density of states (8 atoms, 10×10×10 k-mesh, 18×18×18 k-mesh for the density of states): 21 s on 16 vCPUs (AMD EPYC)."]}}